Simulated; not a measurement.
{"formula": "Ta2Se3", "space_group": "P2_1/m", "property": "core-level shift in X-ray photoemission", "of": {"line": "Se 3d", "reference": "2H-NbSe₂, in space group 194"}, "method": {"name": "r²SCAN without spin–orbit coupling, with a core electron lifted to the Fermi level on one atom in a supercell of 40 atoms, and the valence electrons relaxed (ΔSCF). Our own script subtracts the reference crystal's result", "program": "VASP 6.6.1", "known_error": "In our tests on 43 lines of metals it missed the measured shifts by 0.3 eV on average, and Pd's and Pt's in intermetallics were about 0.6 too high."}, "notes": ["The sites of Se are numbered as the structure lists them, and a value without a site is the mean over its atoms.", "A positive shift is a higher binding energy than the reference's. The initial-state part is from the level's depth in the ground state, and the screening part is positive where the hole is screened less well than in the reference. Satellites, vibrations and surfaces are left out.", "The level's depth is from the crystal's own cell, and the screening part from two runs of the supercell with the same settings, with the hole and without. There the hole's atom is a species of its own, and the others may have softer PAW files.", "The reference was calculated at its measured structure.", "The remaining notes are on the crystal's structure and ground state.", "A real form can lie above another if it is made at high pressure or temperature. DFT can also misrank two forms, as r²SCAN puts rutile above anatase, and hcp Co above bcc."], "caution": "The crystal's structure or ground state is in some doubt; see the notes after the results.", "structure": {"cell": {"a": 6.608, "b": 3.426, "c": 9.281, "beta": 104.53}, "sites": [["Ta", "2e", 0.114, 0.25, 0.1331], ["Ta", "2e", 0.3245, 0.25, 0.5008], ["Se", "2e", 0.525, 0.25, 0.2953], ["Se", "2e", 0.7289, 0.25, 0.0125], ["Se", "2e", 0.9667, 0.25, 0.6579]], "relaxed_in": "r²SCAN", "starting_structure": "a calculated one from the Materials Project"}, "values": {"binding_energy_from_the_fermi_level_eV": 54.32, "binding_energy_shift_eV": 1.22, "initial_state_part_eV": 1.0, "screening_part_eV": 0.22, "binding_energy_from_the_fermi_level_by_site_eV": {"Se1": 54.4, "Se2": 54.0, "Se3": 54.57}, "binding_energy_shift_by_site_eV": {"Se1": 1.3, "Se2": 0.9, "Se3": 1.47}, "initial_state_part_by_site_eV": {"Se1": 1.03, "Se2": 0.75, "Se3": 1.22}, "screening_part_by_site_eV": {"Se1": 0.27, "Se2": 0.15, "Se3": 0.25}, "counted_from": "the Fermi level", "reference_counted_from": "the Fermi level"}, "ground_state": {"method": "r²SCAN", "program": "our DFT code", "energy_above_hull_meV_per_atom": 19, "magnetic_order": "none"}, "notes_on_the_results": {"notes": ["The remaining notes are on the crystal's structure and ground state.", "Another structure of this formula, one built by analogy with a form of Nb₂Te₃, in space group C2/m, lies 6 meV per atom below the crystal."]}, "run_times": {"this_property": ["VASP, r²SCAN ground state with its core levels, 2 runs: 56 s (6 atoms, 784 k-points) and 2.1 min (10 atoms, 440 k-points) on 16 vCPUs.", "VASP, r²SCAN ΔSCF core-level binding energy from a ground state and a core-hole run, 4 runs: from 4.9 min (40 atoms, 36 k-points) to 11 min (54 atoms, 3×3×3 k-mesh) on 16 vCPUs, summing to 33 min.", "Together these used 9.7 vCPU-hours.", "Its runs, timed or not, include those on its reference."]}}